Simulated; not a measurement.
{"formula": "Tl2UPuBr8", "space_group": "P2/m", "property": "refractive index and optical absorption", "method": {"name": "r²SCAN+U by independent particles, moved to HSE06's gap, without excitons, local fields, phonons or spin–orbit coupling", "program": "dft", "known_error": "We have no test on magnets, and in our tests on 54 other crystals with direct gaps over 1.2 eV, it missed the refractive index measured below the gap by 3% on average."}, "notes": ["Spin–orbit coupling, which is left out, splits a partly filled f shell, and may change the gap and this spectrum markedly.", "The onsets share the error of HSE06's gap. We have no test on such magnets, and in our tests on four magnetic dioxides of actinides HSE06 missed the measured gap by 0.3 eV on average.", "Coordinates of k are in the reciprocal axes of the conventional cell.", "The remaining notes are on the crystal's structure and ground state.", "A partly filled 5f shell has several states in r²SCAN, and a calculation can end in one that is up to 0.1 eV per atom above the lowest, with another gap and another ranking of the magnetic orders.", "The ground state's moments on uranium and plutonium are the spins alone, without the orbital moments that spin–orbit coupling brings. The real moments on uranium and plutonium, and their order, may be quite different, or they may vanish.", "r²SCAN puts the filled 5f levels of plutonium too high and the empty ones too low, so the real gap may be much wider than r²SCAN's, as it was by 1.5 to 2 eV in our tests of three dioxides.", "r²SCAN+U can choose the wrong magnetic order, or give one to a crystal that really has none."], "caution": "Some of these results are doubtful; see the notes after them.", "structure": {"cell": {"a": 6.892, "b": 8.956, "c": 7.739, "beta": 91.34}, "sites": [["Tl", "2i", 0, 0.2514, 0], ["U", "1g", 0.5, 0, 0.5], ["Pu", "1h", 0.5, 0.5, 0.5], ["Br", "2m", 0.2795, 0, 0.1811], ["Br", "2n", 0.2787, 0.5, 0.189], ["Br", "4o", 0.2647, 0.2516, 0.631]], "relaxed_in": "r²SCAN+U (U = 1 eV on uranium)", "starting_structure": "a calculated one from the Alexandria database"}, "values": {"refractive_index_at_long_wavelengths": 1.9, "electronic_permittivity": 3.6, "refractive_index_at_589_nm": 1.81, "refractive_index_at_589_nm_by_polarisation": {"along b": 1.69, "at 37° from a": 1.82, "at 38° from c": 1.93}, "birefringence_at_long_wavelengths": 0.15, "birefringence_at_589_nm": 0.24, "abbe_number": null, "onset_of_direct_absorption_at_1_per_μm_eV": 1.68, "onset_above_band_gap_eV": 0.01, "onset_of_direct_absorption_at_10_per_μm_eV": 4.73, "direct_absorption_at_589_nm_per_μm": 0.36, "efficiency_of_an_ideal_solar_cell_0.5_μm_thick_by_direct_absorption_percent": 11.4}, "ground_state": {"method": "r²SCAN+U", "program": "dft", "energy_above_hull_meV_per_atom": 77, "magnetic_order": "ferromagnetic", "kind_of_order_is_decided_in_this_method": false}, "notes_on_the_results": {"notes": ["Every transition is moved up by 1.24 eV, which makes the least direct gap 1.68 eV, as in HSE06. That is also its band gap, to within 0.02 eV.", "The transition across r²SCAN+U's least direct gap, at the zone-boundary point k = (0, 0.5, 0.5), is weak: its Kane energy 2|p|²/m is 0.03 eV, as a mean over polarisations. No transition at that point up to 3.0 eV higher has a mean Kane energy of 1 eV.", "Some polarisation reaches 1 per μm at 1.68 eV, and each has done so by 2.05 eV. But they don't all reach it at once until 3.74 eV.", "Up to 9 eV, the mean ε₂, smoothed by 0.1 eV, has peaks of 0.97 at 1.8 eV, 1.1 at 4.9 eV and 5.6 at 7.2 eV.", "Light of 589 nm lies above the direct gap, so the index there is the real part of a complex one, which we haven't tested and which can change fast with the wavelength. The mean index rises by 0.3544 from 656 to 486 nm, for an Abbe number of 2.3, which doesn't count, since the crystal absorbs at or near those wavelengths.", "The mean indices, the absorption, its onsets and the efficiency are from n and k averaged over the three principal polarisations, whose permittivities are the eigenvalues of the complex tensor. The electronic permittivity is the mean of those eigenvalues in the static limit, and so needn't be the mean index squared. At 589 nm the three polarisations have indices of 1.69, 1.82 and 1.93, and coefficients 4πk/λ of 0.22, 0.11 and 0.76 per μm. The onsets that are given for single polarisations are for linear ones, which needn't be these. Where the polarisations differ much, a real film or powder can be far from their mean, depending on its grains' size and orientation.", "Sunlight (AM1.5G) offers 23.5 mA/cm² above the band gap of 1.67 eV, of which a film 500 nm thick on a mirror, with no reflection at its front, absorbs 9.2. With only the radiative loss of a perfect absorber with that gap, a film's efficiency would be 11.4%. That is as uncertain as the absorption near the edge.", "The shift exceeds the gap that it corrects, so the strength of the absorption near the edge is uncertain. Where that absorption is strong, the index is uncertain too, even at long wavelengths. In a magnet one shift for all transitions is crude, and those within an ion's own shell, which colour many such crystals, are missing. With Tl, uranium and Pu, spin–orbit coupling could lower the edge by anything from almost nothing to about 1.2 eV, and no value from this spectrum is corrected for that. If p, d or f levels of Tl, uranium and Pu form a band edge, spin–orbit coupling mixes them, which can brighten a weak or forbidden transition, though not one that parity forbids, and can shrink the spread between polarisations. r²SCAN+U misplaces the f levels of uranium and Pu, so the transitions from or to them are unreliable.", "The remaining notes are on the crystal's structure and ground state.", "The magnetic order is undecided, since the lowest states are too close to rank with confidence."]}, "run_times": {"this_property": ["HSE06 single point with band energies, 2 runs (12 atoms, 16 k-points, bands at 8 k-points, spin-polarised): 21 to 31 min each on 16 vCPUs (Intel Xeon).", "PBEsol+U single point, 2 runs (12 atoms, 8 k-points, spin-polarised): 38 s to 4.8 min each on 4 vCPUs (Intel Xeon).", "PBEsol+U search for the lowest filling of the orbitals (12 atoms, 8 k-points, spin-polarised, light settings): 7.8 min on 4 vCPUs (Intel Xeon).", "r²SCAN+U single point with independent-particle optics, 2 runs (12 atoms, 96 k-points, spin-polarised): 2.8 min (1 k-point for the optics, 41 empty bands) and 17 min (104 empty bands, k·p interpolation between the k-points) on 16 vCPUs (Intel Xeon).", "Together these used 20 vCPU-hours."]}}